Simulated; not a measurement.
{"formula": "Cd2SiO4", "space_group": "Fddd", "property": "relaxed structure and ground state", "method": {"name": "BEEF-vdW", "program": "VASP 6.6.1", "in_general": "The crystal is relaxed with density functional theory in VASP, a plane-wave PAW code, using BEEF-vdW, a nonlocal van der Waals functional that was trained on molecules, solids and surfaces, with spin. DFT starts from a learned potential's guess (PET-MAD or PET-OMat) where that lies near the starting structure, and from the starting structure too where the guess goes far. A few collinear magnetic orders are tried wherever a moment survives, and the relaxation keeps the starting symmetry unless such an order lowers it. All this is at 0 K, for perfectly ordered crystals, without zero-point energy, spin–orbit coupling or a Hubbard U. VASP gives the energies, forces and stresses, and our own optimiser moves the atoms and the cell, with the stress corrected for the finite cutoff."}, "structure": {"origin_choice": 2, "cell": {"a": 6.118, "b": 10.029, "c": 12.01}, "sites": [["Cd", "16f", 0.125, 0.4396, 0.125], ["Si", "8a", 0.125, 0.125, 0.125], ["O", "32h", 0.0293, 0.2723, 0.4486]], "relaxed_in": "BEEF-vdW", "starting_structure": "a calculated one from the Materials Project", "before_relaxation": {"space_group": "Fddd", "origin_choice": 2, "cell": {"a": 6.018, "b": 9.836, "c": 11.923}, "sites": [["Cd", "16f", 0.125, 0.4408, 0.125], ["Si", "8a", 0.125, 0.125, 0.125], ["O", "32h", 0.0307, 0.2712, 0.4487]]}}, "values": {"volume_Å3_per_atom": 13.16, "density_g_per_cm3": 5.71, "formation_energy_eV_per_atom": -1.862, "band_gap_eV": 1.59, "least_direct_gap_eV": 1.66, "magnetic_order": "none"}, "notes_on_the_results": {"notes": ["Relaxed Cd₂SiO₄: space group Fddd, 14 atoms in the primitive cell, 13.16 Å³ per atom, 5.71 g/cm³", "Neighbours: Cd has 6 O (2 at 2.23, 2 at 2.44 and 2 at 2.49 Å) [distorted CdO₆ trigonal prism]. Si has 4 O at 1.65 Å [SiO₄ tetrahedron, angles 103 to 115°]. O has 1 Si at 1.65 Å and 3 Cd (1 at 2.23, 1 at 2.44 and 1 at 2.49 Å). The shortest Cd–Si distance is 3.15 Å and Cd–Cd 3.32 Å.", "Formation energy: −1.862 eV per atom, from hcp Cd (space group P6_3/mmc), Si (space group Fd-3m) and O₂ molecules.", "Magnetism: no moments survive from a start with parallel spins.", "Band gap (BEEF-vdW): 1.59 eV, indirect, from a point near k = (0, 0, 0.67) to Γ. The least direct gap is 1.66 eV, at Γ. Here k is in the reciprocal axes of the conventional cell."]}, "run_times": {"this_calculation": ["VASP, BEEF-vdW single point, 2 runs (14 atoms): 59 s (32 k-points, spin-polarised, light settings) and 89 s (5×5×5 k-mesh) on 16 vCPUs (AMD EPYC).", "The learned potential PET-OMat, finite-difference Hessian to precondition DFT's relaxation (14 atoms): 10 s on 4 vCPUs (AMD EPYC).", "VASP, BEEF-vdW relaxation (14 atoms, 32 k-points, 3 steps): 2.5 min on 16 vCPUs (AMD EPYC).", "VASP, BEEF-vdW single point with band energies (14 atoms, 63 k-points, bands at 111 k-points): 2.2 min on 16 vCPUs (AMD EPYC).", "Together these used 1.9 vCPU-hours."]}}